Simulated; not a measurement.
{"formula": "Pt3Ag5", "space_group": "C2/m", "property": "relaxed structure and formation energy", "method": {"name": "r²SCAN", "program": "dft", "known_error": "On alloys and other crystals with few anions or none in our tests, it missed measured formation enthalpies by 0.05 eV per atom and volumes by 1.5% on average. Its competing phases and elements may have used any of our builds. Put on one zero, their energies agreed within 0.13 meV per atom in nine of ten, but about one magnetic run in fifty ended in another state."}, "notes": ["A learned potential took the relaxation's first steps, and DFT finished it. No distortion of lower symmetry was looked for, except any that an order of spins or orbitals brings, so the crystal may be unstable against one.", "The values with spin–orbit coupling rest on a further run, with no atom moved. All the others leave it out.", "The hull is built from a list of measured and predicted phases of these elements, in the same method. Most of those were relaxed by a learned potential and then loosely by DFT, which in a few left the potential's cell as it was.", "In our tests the cohesive energies of 22 transition metals missed by 0.4 eV per atom on average, and a compound carries its elements' errors in proportion.", "The states at the Fermi level are averaged over about 0.1 eV.", "A label such as Pt1 counts that element's sites, in the structure's order.", "The formation energy is relative to fcc Pt and fcc Ag."], "caution": "Some of these results are doubtful; see the notes after them.", "structure": {"cell": {"a": 9.39, "b": 2.819, "c": 10.033, "beta": 99.69}, "sites": [["Pt", "2a", 0, 0, 0], ["Pt", "4i", 0.2592, 0, 0.8824], ["Ag", "2c", 0, 0, 0.5], ["Ag", "4i", 0.2454, 0, 0.3697], ["Ag", "4i", 0.4916, 0, 0.2456]], "relaxed_in": "r²SCAN", "before_relaxation": {"source": "a calculated one from the Alexandria database", "space_group": "C2/m", "cell": {"a": 9.446, "b": 2.856, "c": 10.148, "beta": 99.65}, "sites": [["Pt", "2a", 0, 0, 0], ["Pt", "4i", 0.2597, 0, 0.8835], ["Ag", "2c", 0, 0, 0.5], ["Ag", "4i", 0.2453, 0, 0.369], ["Ag", "4i", 0.4913, 0, 0.2447]]}}, "values": {"formation_energy_eV_per_atom": -0.02, "energy_above_hull_meV_per_atom": 43, "cohesive_energy_eV_per_atom": 3.94, "band_gap_eV": 0.0, "states_at_fermi_level_per_eV_per_atom": 0.56, "unenhanced_sommerfeld_coefficient_mJ_per_K2_per_mol_of_atoms": 1.31, "density_g_per_cm3": 14.27, "volume_Å3_per_atom": 16.36, "magnetic_order": "none", "formation_energy_with_spin_orbit_eV_per_atom": -0.013, "band_gap_with_spin_orbit_eV": 0.0, "states_at_fermi_level_with_spin_orbit_per_eV_per_atom": 0.54, "dimensions_of_bonding": 3, "is_polar": false, "nearest_neighbours_Å": {"Pt–Pt": 2.76, "Ag–Ag": 2.8}, "neighbours": {"Pt1": "8 Pt (4 at 2.76, 2 at 2.82 and 2 at 2.88 Å) and 4 Ag at 2.85 Å [cuboctahedron]", "Pt2": "7 Pt at 2.76 to 2.88 Å and 5 Ag (1 at 2.85, 2 at 2.86 and 2 at 2.89 Å) [cuboctahedron]", "Ag1": "12 Ag at 2.82 to 2.90 Å [cuboctahedron]", "Ag2": "10 Ag at 2.80 to 2.96 Å and 2 Pt at 2.89 Å [cuboctahedron]", "Ag3": "7 Ag at 2.80 to 2.90 Å and 5 Pt (3 at 2.85 and 2 at 2.86 Å) [cuboctahedron]"}, "lowest_mixture_of_other_formulas": [{"formula": "PtAg2", "space_group": "P-3m1", "share_of_atoms": 0.75, "formation_energy_eV_per_atom": -0.057, "structure_is_from": "Alexandria"}, {"formula": "PtAg", "space_group": "R-3m", "share_of_atoms": 0.25, "formation_energy_eV_per_atom": -0.082, "structure_is_from": "the Materials Project"}], "energy_above_that_mixture_meV_per_atom": 43}, "notes_on_the_results": {"notes": ["Another structure of this formula, one from Alexandria in space group R-3m, lies 27 meV per atom below the crystal. That structure has a formation energy of −0.047 eV per atom and 16.3 Å³ per atom, and is listed with 8 atoms in its primitive cell. On its own mesh of k-points, that structure's gap is zero in r²SCAN.", "No lower state came from starting with parallel or opposed spins."]}, "run_times": {"relaxation_and_ground_state": ["The learned potential PET-MAD, first guess at the structure, which DFT may not use (8 atoms): 8 s on 4 vCPUs (AMD EPYC).", "r²SCAN single point, 4 runs (8 atoms): from 13 s (320 k-points, light settings) to 24 s (80 k-points, spin-polarised) on 4 vCPUs (Intel Xeon), summing to 73 s.", "r²SCAN single point, 10 runs: from 6 s (8 atoms, 300 k-points, spin-polarised, light settings) to 53 s (16 atoms, 160 k-points, spin-polarised, light settings) on 16 vCPUs, summing to 3.3 min.", "r²SCAN relaxation, 2 runs (8 atoms): 13 s (324 k-points, 6 steps) and 27 s (768 k-points, 5 steps) on 16 vCPUs (Intel Xeon).", "r²SCAN single point with band energies (8 atoms, 384 k-points, bands at 501 k-points): 12 s on 16 vCPUs (Intel Xeon).", "r²SCAN single point with density of states (8 atoms, 144 k-points, 1,152-point k-mesh for the density of states): 14 s on 16 vCPUs (Intel Xeon).", "r²SCAN+SOC single point with density of states (8 atoms, 144 k-points, 1,152-point k-mesh for the density of states): 26 s on 16 vCPUs (AMD EPYC).", "Together these used 82 vCPU-minutes."]}}